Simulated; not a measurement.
{"formula": "SrCuGe", "space_group": "P-6m2", "property": "orbital make-up of the electronic states", "method": {"name": "r²SCAN, with Löwdin's projections of the states", "program": "our DFT code", "known_error": "In our tests on 61 crystals, our DFT code and VASP agreed within 0.05 eV on a centre and 1 point on a share nine times in ten, but another choice of orbitals often changes a share by 10 to 60% of itself, and typically moves a centre by 0.1 eV, or by 0.3 for an early metal's d and 0.7 for a metal's p."}, "notes": ["Our DFT code projects the states on free atoms' orbitals, made orthogonal by Löwdin's method, and our own script averages over energy, so counts and shares are approximate.", "A shell's centre is the mean energy of the middle 80% of its filled states, over all its element's atoms, and its marks are the means around their 10% and 90% points. Its count includes its share of the bonds, so a formally empty shell has one too.", "Energies are from the Fermi level, and states are counted down to −12 eV, or −17 for Ge 4s and Ge 4p. A shell may have gaps between its marks, so its centre is a mean and needn't be a level. Weight in a distant band can pull a mark far out, and the centre too.", "Densities of states are of both spins, and are converged to about 5%, except beside narrow peaks and in dips. Those at the Fermi level are averaged over about 0.1 eV, so beside a steep edge they take in its tail.", "The rest of the states lies in shells that aren't named, such as most elements' outer s, or in no orbital, as between the atoms. Most metals' empty p shells aren't projected on, so their neighbours' counts and shares take in part of that weight.", "The empty d shell of Sr is projected on for the shares, and not for the counts.", "The d shell of Sr is wide enough to take in part of the neighbours' states, so its weight at the Fermi level can be too high."], "values": {"filled_shells": {"Cu 3d": {"electrons_per_atom": 9.7, "centre_eV": -2.95, "lower_mark_eV": -3.5, "upper_mark_eV": -2.3}, "Ge 4s": {"electrons_per_atom": 1.7, "centre_eV": -8.11, "lower_mark_eV": -9.0, "upper_mark_eV": -3.8}, "Ge 4p": {"electrons_per_atom": 3.8, "centre_eV": -1.8, "lower_mark_eV": -4.0, "upper_mark_eV": -0.2}}, "states_at_the_fermi_level_per_eV_per_atom": 0.59, "mean_states_per_eV_per_atom_in_ranges_from_the_fermi_level": {"−1.5 to 0 eV": 0.66, "−0.3 to 0 eV": 0.74, "0 to 0.3 eV": 0.42, "0 to 1.5 eV": 0.35}, "shares_at_the_fermi_level_percent": {"Ge 4p": 56, "Sr 4d": 25, "Cu 3d": 12, "Ge 4s": 1, "the rest": 6}, "states_at_the_fermi_level_per_eV_per_atom_of_its_element": {"Sr 4d": 0.44, "Cu 3d": 0.2, "Ge 4s": 0.021, "Ge 4p": 0.99}}, "structure": {"cell": {"a": 4.173, "c": 4.64}, "sites": [["Sr", "1a", 0, 0, 0], ["Cu", "1d", "1/3", "2/3", 0.5], ["Ge", "1f", "2/3", "1/3", 0.5]], "relaxed_in": "r²SCAN", "starting_structure": "a calculated one from the Materials Project"}, "ground_state": {"method": "r²SCAN", "program": "our DFT code", "energy_above_hull_meV_per_atom": 21, "magnetic_order": "none"}, "notes_on_the_results": {"notes": ["Within 1.5 eV of the Fermi level the density of states, per eV and atom and averaged over about 0.1 eV, is highest (0.89) at −0.50 eV. It stays above half of that from −1.43 to +0.13 eV. Within 1.5 eV of the Fermi level it is lowest (0.24) at +0.50 eV."]}, "run_times": {"this_property": ["Our DFT code, r²SCAN single point with density of states, 2 runs (3 atoms, 800 k-points, 4,536-point k-mesh for the density of states): 32 to 33 s each on 4 vCPUs (Intel Xeon).", "Of these, the runs added for the analysis of the shells (methods run: r²SCAN) used 2.1 vCPU-minutes.", "Of these, the runs added for the analysis of the Fermi level (methods run: r²SCAN) used 2.2 vCPU-minutes.", "A calculation may also rest on runs that weren't added for it."]}}